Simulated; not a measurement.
{"formula": "Sr8Cu2Au", "space_group": "C2/m", "property": "Bader charges", "method": {"name": "r²SCAN, with Bader's analysis of the density", "program": "our DFT code", "known_error": "In our tests on over 100 crystals, our DFT code's and VASP's mean charges of an element differed by 0.01 e in the median, and by about 0.3 e at most, in perchlorates, where our DFT code's match a calculation with all the electrons."}, "notes": ["Sites are numbered by element in the order of the structure's list, and are given only where an element's atoms differ by 0.05 e or more.", "A Bader charge is not an oxidation state: in a salt it's usually smaller, and in an alloy it also counts how the atoms share the space.", "Our own script averages the atoms' charges, and gives any maximum of the density on a bond between two like atoms of a non-metal or metalloid to those atoms.", "Electrons between the atoms, as in an electride, count as an atom's unless the density has a maximum there.", "The values leave out spin–orbit coupling."], "caution": "The crystal's structure or ground state is in some doubt; see the notes after the results.", "structure": {"cell": {"a": 15.156, "b": 8.821, "c": 7.581, "beta": 108.51}, "sites": [["Sr", "4i", 0.1272, 0, 0.7516], ["Sr", "4i", 0.3765, 0, 0.2523], ["Sr", "8j", 0.1277, 0.2452, 0.2558], ["Cu", "4i", 0.2546, 0, 0.5055], ["Au", "2a", 0, 0, 0]], "relaxed_in": "r²SCAN", "starting_structure": "a calculated one from the Alexandria database"}, "values": {"mean_charges_e": {"Sr": 0.82, "Cu": -2.13, "Au": -2.32}, "charges_of_unlike_sites_e": {"Sr1": 0.85, "Sr2": 0.3, "Sr3": 1.07}, "mean_basin_volumes_Å3": {"Sr": 38.7, "Cu": 55.0, "Au": 61.2}}, "ground_state": {"method": "r²SCAN", "program": "our DFT code", "energy_above_hull_meV_per_atom": 64, "magnetic_order": "none"}, "notes_on_the_results": {"notes": ["The remaining notes are on the crystal's structure and ground state.", "The crystal's relaxation moved far from the starting structure."]}, "run_times": {"this_property": ["Our DFT code, r²SCAN single point with Bader charges (11 atoms, 196 k-points): 26 s on 16 vCPUs (AMD EPYC)."]}}